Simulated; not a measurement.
{"formula": "Na5PaS5", "space_group": "C2/m", "property": "lattice thermal conductivity", "of": {"temperature_K": 300}, "method": {"name": "the phonons' Boltzmann equation with three-phonon, four-phonon and isotope scattering, and wave-like tunnelling between branches, on forces from r²SCAN", "program": "The DFT code, phono3py 4.13 and FourPhonon 1.3, with our own scripts for the force constants", "known_error": "In our test of r²SCAN near 300 K on 44 crystals that are bonded in three dimensions, it lay typically 13% above single crystals' measured values and 50% above polycrystals', and one in ten was off by a factor of 2."}, "notes": ["The crystal is taken as perfectly ordered, and any mixing of its elements on one kind of site, as in a solid solution, would usually lower the conductivity, and greatly if their masses differ widely.", "The conductivity is a mean over directions, for the perfect lattice as it is at 0 K, whether or not that survives to this temperature.", "The force constants were fitted to the forces in 128 randomly displaced supercells, with Born charges found by perturbation theory with r²SCAN.", "The strongest bonds set the cubic forces' share, which says little of a loosely held atom.", "The carriers' medians are weighted by the heat that each mode carries, and that of the free path needn't be the product of the other two. These medians follow whichever modes still carry the heat, so more scattering can raise them.", "The carriers' speed along a direction is only its part that way, and the figures that name no direction are of the mean.", "Branches are counted from the lowest at each wavevector.", "The phonons' mesh has 770 wavevectors, and a listed mode's share of the heat is that of all its equivalent wavevectors together. The modes nearest Γ also stand for the longer waves that the mesh misses, so their shares, and those of the lowest frequencies, depend on the mesh.", "Tunnelling between branches is in the conductivity, and is left out of the shares of the heat and of the medians.", "An element's sites are numbered in the order in which the structure lists them.", "Pa is taken as one isotope, and the defects that radioactive decay leaves in a real crystal, which lower its conductivity, are left out.", "Wavevectors q are in the reciprocal axes of the conventional cell.", "The vibrations are calculated without spin–orbit coupling, which can shift them with such heavy atoms.", "The remaining notes are on the crystal's structure and ground state.", "Few compounds of Pa have been made, so a missing competing phase is likelier than usual.", "The gap in r²SCAN is typically 20 to 30% too narrow, by our tests.", "With spin–orbit coupling a gap in r²SCAN is usually too narrow, so it needn't be nearer the real one than the gap without."], "values": {"conductivity_W_per_m_K": 3.1, "conductivity_by_axis_W_per_m_K": {"a": 2.9, "b": 4.5, "c": 2.2}, "principal_conductivities_W_per_m_K": [2.0, 2.9, 4.5], "isotopically_pure_conductivity_W_per_m_K": 3.1, "conductivity_in_100_nm_grains_W_per_m_K": 2.1, "conductivity_by_axis_within_one_100_nm_grain_W_per_m_K": {"a": 1.6, "b": 3.3, "c": 1.6}, "frequency_below_which_heat_is_carried_in_100_nm_grains_cm-1": {"50%": 60, "90%": 175}, "percent_of_heat_by_the_lowest_three_branches_in_100_nm_grains": 65, "lattice_thermal_diffusivity_mm2_per_s": 2.0, "isochoric_heat_capacity_MJ_per_m3_K": 1.57, "heat_carriers": {"median_free_path_nm": 25, "median_speed_km_per_s": 2.2, "median_lifetime_ps": 10, "percent_of_heat_capacity_that_carries_half_the_heat": 1.1}, "heat_carriers_along_the_best_direction": {"median_speed_km_per_s": 1.9, "median_lifetime_ps": 7.8, "percent_of_heat_capacity_that_carries_half_the_heat": 1.1}, "heat_carriers_along_the_worst_direction": {"median_speed_km_per_s": 1.4, "median_lifetime_ps": 9.4, "percent_of_heat_capacity_that_carries_half_the_heat": 0.69}, "frequency_below_which_heat_is_carried_cm-1": {"50%": 42, "90%": 142}, "percent_of_heat_by_frequency_cm-1": {"0 to 20": 21, "20 to 40": 27, "40 to 60": 18, "60 to 80": 9, "80 to 100": 6, "100 to 120": 6, "120 to 140": 3, "140 to 160": 2, "160 to 180": 2, "180 to 200": 1, "over 200": 5}, "percent_of_heat_by_branch": {"1": 37, "2": 22, "3": 17, "4": 2, "5": 2, "6": 3, "7 to 33": 17}, "modes_that_carry_the_most_heat": [{"branch": 1, "at": "q = (1/5, 0, 0)", "equivalent_wavevectors": 2, "frequency_cm-1": 14, "speed_km_per_s": 2.6, "lifetime_ps": 410, "percent_of_heat": 6.2}, {"branch": 2, "at": "q = (0, 1/11, 0)", "equivalent_wavevectors": 2, "frequency_cm-1": 14, "speed_km_per_s": 2.5, "lifetime_ps": 330, "percent_of_heat": 5.4}, {"branch": 1, "at": "q = (1/5, 0, −1/7)", "equivalent_wavevectors": 2, "frequency_cm-1": 14, "speed_km_per_s": 2.1, "lifetime_ps": 240, "percent_of_heat": 3.0}, {"branch": 1, "at": "q = (0, 0, 1/7)", "equivalent_wavevectors": 2, "frequency_cm-1": 12, "speed_km_per_s": 1.8, "lifetime_ps": 250, "percent_of_heat": 2.3}, {"branch": 3, "at": "q = (1/5, 1/11, 0)", "equivalent_wavevectors": 4, "frequency_cm-1": 37, "speed_km_per_s": 4.8, "lifetime_ps": 19, "percent_of_heat": 1.9}, {"branch": 1, "at": "q = (0, 1/11, 0)", "equivalent_wavevectors": 2, "frequency_cm-1": 10, "speed_km_per_s": 1.8, "lifetime_ps": 210, "percent_of_heat": 1.8}, {"branch": 3, "at": "q = (1/5, 1/11, −1/7)", "equivalent_wavevectors": 4, "frequency_cm-1": 37, "speed_km_per_s": 4.3, "lifetime_ps": 15, "percent_of_heat": 1.2}, {"branch": 1, "at": "q = (1/5, 0, 1/7)", "equivalent_wavevectors": 2, "frequency_cm-1": 21, "speed_km_per_s": 2.2, "lifetime_ps": 130, "percent_of_heat": 1.2}], "heat_capacity_weighted_anharmonic_linewidth_percent_of_frequency": 2.7, "cubic_forces_at_classical_thermal_displacements_percent_of_harmonic": 21, "four_phonon_percent_of_heat_carrying_phonons_scattering": 11, "tunnelling_percent_of_conductivity": 8}, "structure": {"cell": {"a": 13.175, "b": 5.488, "c": 7.899, "beta": 108.44}, "sites": [["Na", "2a", 0, 0, 0], ["Na", "4i", 0.3051, 0, 0.1728], ["Na", "4i", 0.3171, 0, 0.6406], ["Pa", "2c", 0, 0, 0.5], ["S", "2d", 0, 0.5, 0.5], ["S", "4i", 0.1429, 0, 0.3317], ["S", "4i", 0.1531, 0, 0.812]], "relaxed_in": "r²SCAN", "starting_structure": "a calculated one from the Open Quantum Materials Database"}, "ground_state": {"method": "r²SCAN", "program": "dft", "energy_above_hull_meV_per_atom": 11, "magnetic_order": "none"}, "notes_on_the_results": {"notes": ["The direction of the lowest principal value lies 5° from the normal to a and b.", "The conductivity would be 16% higher without four-phonon scattering, and 1% lower in the relaxation-time approximation.", "Our own correction for the longest sound waves, which phono3py's mesh samples poorly, gives 12% of the conductivity.", "The grains' walls are taken to scatter every phonon. The conductivity in grains includes 0.25 W/(m K) of tunnelling, which was calculated again with the walls' scattering added to the modes' widths. The values by axis within one grain include tunnelling.", "Tunnelling isn't calculated again for the mean values without four-phonon scattering and with one isotope of each element, but is held at 0.25 W/(m K).", "By the fitted force constants, the lowest optical mode at Γ is 82 cm⁻¹, moving the atoms mostly along b, with 69% of its kinetic energy on Na (65% on Na1) and 26% on Pa; and the lowest mode of the waves that double the cell, at q = (0, 0, 1/2), is 29 cm⁻¹, moving the atoms mostly along b, with 55% of its kinetic energy on Pa, 30% on S (17% on S2) and 15% on Na (11% on Na3). Under 40 cm⁻¹ the fit can be off by tens of cm⁻¹, and can hide a weak instability. A mode can be low because its atoms are heavy, so these shares needn't show which atom is held most loosely.", "A separate calculation of its harmonic spectrum, by frozen waves, found no imaginary mode at its own wavevectors."]}, "run_times": {"this_property": ["Drawing of randomly displaced supercells: 2 s on 4 vCPUs (AMD EPYC).", "r²SCAN single point, 110 runs: from 4 s (44 atoms, 6 k-points) to 22 s (55 atoms, 6 k-points) on 16 vCPUs, summing to 19 min.", "r²SCAN single point, 22 runs (33 atoms): from 8 s (6 k-points) to 11 s (2×2×2 k-mesh) on 4 vCPUs (AMD EPYC), summing to 3.7 min.", "r²SCAN DFPT permittivity and Born charges with their ground state (11 atoms, 50 k-points, 72-point k-mesh for the field's response in a reduced basis, 480-point k-mesh for the sum of the electric susceptibility): 72 s on 16 vCPUs (AMD EPYC).", "phono3py and FourPhonon, phonon Boltzmann transport with three-phonon scattering and randomly sampled four-phonon processes, after a fit of force constants to given forces (11 atoms, 770 three-phonon q-points): 6.7 min on 16 vCPUs (AMD EPYC).", "Together these used 7.5 vCPU-hours."]}}